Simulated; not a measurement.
{"formula": "CaZrO3", "space_group": "R3c", "property": "spin–orbit splittings at the band edges", "method": {"name": "r²SCAN with spin–orbit coupling", "program": "dft", "known_error": "In our tests on 11 semiconductors with no atom heavier than tellurium, r²SCAN's split-off energies were typically 5% under the measured ones (in Carrier and Wei, arXiv:cond-mat/0403409), while its gaps are usually too narrow, and its spin splittings have had only one test against measurement (Sakano et al., arXiv:1205.3005)."}, "notes": ["The bands, and so the gap, were made self-consistent with spin–orbit coupling, with no atom moved.", "Coordinates of k are in the reciprocal axes of the conventional cell.", "The remaining notes are on the crystal's structure and ground state.", "The gap in r²SCAN is typically 20 to 30% too narrow, by our tests."], "values": {"r²SCAN_gap_without_the_coupling_eV": 4.98, "r²SCAN_gap_with_the_coupling_eV": 4.94, "valence_top_at": "near k = (0.15, 0.42, 0.98)", "conduction_bottom_at": "near k = (0.04, 0.12, 0.04)", "valence_spin_splitting_meV": 12, "conduction_spin_splitting_meV": 49}, "structure": {"cell": {"a": 5.653, "c": 14.361}, "sites": [["Ca", "6a", 0, 0, 0], ["Zr", "6a", 0, 0, 0.2253], ["O", "18b", 0.075, 0.3481, 0.2942]], "relaxed_in": "r²SCAN", "starting_structure": "a calculated one from the Open Quantum Materials Database"}, "ground_state": {"method": "r²SCAN", "program": "dft", "energy_above_hull_meV_per_atom": 12, "magnetic_order": "none"}, "notes_on_the_results": {"notes": ["Without the coupling, neither edge is a threefold level that lies clear of the other bands, so no split-off energy is given.", "Spins at the valence edge: the band's two branches lie 12 meV apart. The edge lies 0.163 Å⁻¹ from the zone-boundary point k = (0, 0.5, 1), where time reversal makes them meet, and 28 meV higher than the band there. That is more than the splitting, so the edge has been moved by something else, and no linear coefficient describes it. Close to that point the band's branches part by 2αk, with α of 0.05 eV Å along [1 0 0] and next to nothing across it, which doesn't count as the edge's.", "Spins at the conduction edge: the band's two branches lie 49 meV apart. The edge lies 0.194 Å⁻¹ from Γ, where time reversal makes them meet, and 60 meV lower than the band there. That is more than the splitting, so the edge has been moved by something else, and no linear coefficient describes it. Close to Γ the band's branches part by 2αk, with α of 0.34 eV Å across [0 0 1] and next to nothing along it, which doesn't count as the edge's.", "The remaining notes are on the crystal's structure and ground state.", "The crystal lies 12 meV per atom above another structure of this formula, a measured one (COD 1532747) in space group Pnma."]}, "run_times": {"this_property": ["r²SCAN+SOC single point with band energies (10 atoms, 4×4×4 k-mesh, with a search for the band edges over many further k-points): 13 s on 16 vCPUs (AMD EPYC)."]}}